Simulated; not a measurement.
{"series": "Ions by the loss of X from B(OMe)X, in the gas", "what_changes": "the ligand X", "about": "These values are gathered from the members' own records, and the series may have further members that aren't given here. A pair of members is compared in the methods that have both. The methods disagree on it if two put it in opposite orders, each by more than any stated margin, and it's otherwise too close to tell if one is within that margin. Signs are counted likewise. A percentage is null where the mean size is within the margin. Agreement between methods doesn't show that they're right.", "quantities": [{"quantity": "the threshold at 0 K of dissociative attachment, with the electron on what is lost, in eV", "methods_and_checks": ["A threshold is the least energy that an electron has to bring for the parts at rest, with no barrier or resonance calculated, and a negative one means that the step gives out energy. Single points in PySCF, in a triple-zeta basis with diffuse functions (quadruple zeta for CCSD(T)), on ωB97X-D3(BJ) structures, with a shared spin–orbit shift and, unless the value is vertical, zero-point energy. A member may never have been made. Each ion has the lowest form that any start reached. Other isomers weren't searched for, and may lie lower. Thresholds of attachment aren't checked against measurements."], "members": [{"member": "e⁻ + BH(OMe) → B(OMe) + H⁻ (X = H)", "ωB97M-V": 1.47, "PBE0-D3(BJ)": 1.92, "r²SCAN-D4": 1.95, "B2GP-PLYP-D3(BJ)": 1.88, "CCSD(T)": 1.56}, {"member": "e⁻ + BMe(OMe) → B(OMe) + CH3⁻ (X = Me)", "ωB97M-V": 2.23, "PBE0-D3(BJ)": 2.69, "r²SCAN-D4": 2.68, "B2GP-PLYP-D3(BJ)": 2.44, "CCSD(T)": 2.22}, {"member": "e⁻ + BCl(OMe) → B(OMe) + Cl⁻ (X = Cl)", "ωB97M-V": -0.56, "PBE0-D3(BJ)": -0.11, "r²SCAN-D4": -0.04, "B2GP-PLYP-D3(BJ)": -0.35, "CCSD(T)": -0.5}, {"member": "e⁻ + B(OMe)2 → B(OMe) + OCH3⁻ (X = OMe, methoxo)", "ωB97M-V": 1.98, "PBE0-D3(BJ)": 2.35, "r²SCAN-D4": 2.38, "B2GP-PLYP-D3(BJ)": 2.18, "CCSD(T)": 2.01}], "agreement": {"margin": 0.05, "all methods": {"on_each_member's_sign": {"agree": 3, "disagree": 0, "too_close_to_tell": 1}, "on_each_pair's_order": {"agree": 6, "disagree": 0}}, "PBE0-D3(BJ) against ωB97M-V": {"on_each_member's_sign": {"agree": 4, "disagree": 0}, "on_each_pair's_order": {"agree": 6, "disagree": 0}, "mean_difference": 0.432, "mean_absolute_difference_as_percent_of_the_mean_size": 27.7, "mean_absolute_difference_in_changes_between_members_as_percent_of_their_mean_size": 3.0}, "r²SCAN-D4 against ωB97M-V": {"on_each_member's_sign": {"agree": 3, "disagree": 0, "too_close_to_tell": 1}, "on_each_pair's_order": {"agree": 6, "disagree": 0}, "mean_difference": 0.463, "mean_absolute_difference_as_percent_of_the_mean_size": 29.6, "mean_absolute_difference_in_changes_between_members_as_percent_of_their_mean_size": 4.4}, "B2GP-PLYP-D3(BJ) against ωB97M-V": {"on_each_member's_sign": {"agree": 4, "disagree": 0}, "on_each_pair's_order": {"agree": 6, "disagree": 0}, "mean_difference": 0.258, "mean_absolute_difference_as_percent_of_the_mean_size": 16.5, "mean_absolute_difference_in_changes_between_members_as_percent_of_their_mean_size": 7.1}, "CCSD(T) against ωB97M-V": {"on_each_member's_sign": {"agree": 4, "disagree": 0}, "on_each_pair's_order": {"agree": 6, "disagree": 0}, "mean_difference": 0.0425, "mean_absolute_difference_as_percent_of_the_mean_size": 3.0, "mean_absolute_difference_in_changes_between_members_as_percent_of_their_mean_size": 3.7}}}, {"quantity": "the threshold at 0 K of dissociative ionisation, in eV", "methods_and_checks": ["A threshold is the least energy that an electron has to bring for the parts at rest, with no barrier or resonance calculated, and a negative one means that the step gives out energy. Single points in PySCF, in a triple-zeta basis with diffuse functions (quadruple zeta for CCSD(T)), on ωB97X-D3(BJ) structures, with a shared spin–orbit shift and, unless the value is vertical, zero-point energy. A member may never have been made. Each ion has the lowest form that any start reached. Other isomers weren't searched for, and may lie lower. The check that follows covers only the members that are marked as within it. On 16 measured thresholds of dissociative ionisation (of halomethanes, three hydrides and three carbonyls), ωB97M-V is off by a mean of 0.25 eV (2.1%), which passes the limit of 3% that was set beforehand, as do its trends."], "members": [{"member": "e⁻ + BH(OMe) → B(OMe)⁺ + H + 2 e⁻ (X = H)", "ωB97M-V": 11.28, "PBE0-D3(BJ)": 11.32, "r²SCAN-D4": 11.31, "B2GP-PLYP-D3(BJ)": 11.21, "CCSD(T)": 11.32}, {"member": "e⁻ + BMe(OMe) → B(OMe)⁺ + CH3 + 2 e⁻ (X = Me)", "ωB97M-V": 11.34, "PBE0-D3(BJ)": 11.43, "r²SCAN-D4": 11.24, "B2GP-PLYP-D3(BJ)": 11.22, "CCSD(T)": 11.32}, {"member": "e⁻ + BCl(OMe) → B(OMe)⁺ + Cl + 2 e⁻ (X = Cl)", "ωB97M-V": 12.08, "PBE0-D3(BJ)": 12.23, "r²SCAN-D4": 12.22, "B2GP-PLYP-D3(BJ)": 11.98, "CCSD(T)": 12.07}, {"member": "e⁻ + B(OMe)2 → B(OMe)⁺ + OCH3 + 2 e⁻ (X = OMe, methoxo)", "ωB97M-V": 12.5, "PBE0-D3(BJ)": 12.54, "r²SCAN-D4": 12.45, "B2GP-PLYP-D3(BJ)": 12.51, "CCSD(T)": 12.6}], "agreement": {"margin": 0.05, "all methods": {"on_each_member's_sign": {"agree": 4, "disagree": 0}, "on_each_pair's_order": {"agree": 5, "disagree": 1}}, "PBE0-D3(BJ) against ωB97M-V": {"on_each_member's_sign": {"agree": 4, "disagree": 0}, "on_each_pair's_order": {"agree": 6, "disagree": 0}, "mean_difference": 0.08, "mean_absolute_difference_as_percent_of_the_mean_size": 0.7, "mean_absolute_difference_in_changes_between_members_as_percent_of_their_mean_size": 8.6}, "r²SCAN-D4 against ωB97M-V": {"on_each_member's_sign": {"agree": 4, "disagree": 0}, "on_each_pair's_order": {"agree": 5, "disagree": 1}, "mean_difference": 0.005, "mean_absolute_difference_as_percent_of_the_mean_size": 0.7, "mean_absolute_difference_in_changes_between_members_as_percent_of_their_mean_size": 18.2}, "B2GP-PLYP-D3(BJ) against ωB97M-V": {"on_each_member's_sign": {"agree": 4, "disagree": 0}, "on_each_pair's_order": {"agree": 5, "disagree": 0, "too_close_to_tell": 1}, "mean_difference": -0.07, "mean_absolute_difference_as_percent_of_the_mean_size": 0.6, "mean_absolute_difference_in_changes_between_members_as_percent_of_their_mean_size": 9.5}, "CCSD(T) against ωB97M-V": {"on_each_member's_sign": {"agree": 4, "disagree": 0}, "on_each_pair's_order": {"agree": 5, "disagree": 0, "too_close_to_tell": 1}, "mean_difference": 0.0275, "mean_absolute_difference_as_percent_of_the_mean_size": 0.4, "mean_absolute_difference_in_changes_between_members_as_percent_of_their_mean_size": 9.3}}}]}